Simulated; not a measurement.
{"formula": "NbMoB", "space_group": "Cmcm", "property": "Bader charges", "method": {"name": "r²SCAN, with Bader's analysis of the density", "program": "our DFT code", "known_error": "In our tests on over 100 crystals, our DFT code's and VASP's mean charges of an element differed by 0.01 e in the median, and by about 0.3 e at most, in perchlorates, where our DFT code's match a calculation with all the electrons."}, "notes": ["A Bader charge is not an oxidation state: in a salt it's usually smaller, and in an alloy it also counts how the atoms share the space.", "Our own script averages the atoms' charges, and gives any maximum of the density on a bond between two like atoms of a non-metal or metalloid to those atoms.", "Electrons between the atoms, as in an electride, count as an atom's unless the density has a maximum there."], "values": {"mean_charges_e": {"Nb": 1.17, "Mo": -0.13, "B": -1.04}, "mean_basin_volumes_Å3": {"Nb": 12.6, "Mo": 16.5, "B": 9.5}}, "structure": {"cell": {"a": 3.256, "b": 14.957, "c": 3.169}, "sites": [["Nb", "4c", 0, 0.0865, 0.25], ["Mo", "4c", 0, 0.2988, 0.25], ["B", "4c", 0, 0.4661, 0.25]], "relaxed_in": "r²SCAN", "starting_structure": "a calculated one from the Alexandria database"}, "ground_state": {"method": "r²SCAN", "program": "our DFT code", "energy_above_hull_meV_per_atom": 42, "magnetic_order": "none"}, "run_times": {"this_property": ["Our DFT code, r²SCAN single point with Bader charges (6 atoms, 1,200 k-points): 18 s on 4 vCPUs (AMD EPYC)."]}}